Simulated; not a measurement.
{"formula": "Ti4V2Ge3C3", "space_group": "C2/c", "property": "plasma frequency and Fermi velocity", "method": {"name": "r²SCAN", "program": "The DFT code and BoltzTraP2 26.3.1", "known_error": "In our tests on 28 metals, its plasma frequencies missed the measured ones by 13% in the median and were mostly too high, most of all in the magnets Fe and FeSn, at 1.7 and 2.6 times the measured."}, "notes": ["BoltzTraP2 interpolated the bands from 4460 irreducible k-points. The sums over the Fermi surface are at 300 K, without spin–orbit coupling. The plasma frequency is Drude's, unscreened. All electrons are taken to have one mean free path λ, which isn't calculated. Correlations that make electrons heavier are left out."], "values": {"plasma_frequency_eV": 3.64, "rms_fermi_velocity_1e5_m_per_s": 3.75, "resistivity_times_mean_free_path_1e-16_ohm_m2": 15.3, "lowest_plasma_frequency_eV": 2.58, "highest_plasma_frequency_eV": 4.12, "resistivity_times_mean_free_path_along_best_axis_1e-16_ohm_m2": 12.4, "resistivity_times_mean_free_path_along_worst_axis_1e-16_ohm_m2": 25.6}, "structure": {"cell": {"a": 9.112, "b": 5.259, "c": 13.071, "beta": 103.47}, "sites": [["Ti", "8f", 0.1143, 0.081, 0.0927], ["Ti", "8f", 0.2178, 0.0846, 0.4074], ["V", "8f", 0.057, 0.4149, 0.916], ["Ge", "4e", 0, 0.8923, 0.25], ["Ge", "8f", 0.1543, 0.4302, 0.2494], ["C", "4c", 0.25, 0.25, 0], ["C", "8f", 0.0821, 0.2537, 0.5]], "relaxed_in": "r²SCAN", "starting_structure": "a calculated one from the Open Quantum Materials Database"}, "ground_state": {"method": "r²SCAN", "program": "dft", "energy_above_hull_meV_per_atom": 5, "magnetic_order": "none"}, "notes_on_the_results": {"notes": ["The plasma frequency is 4.12 eV along a, 4.01 along b and 2.58 normal to the ab plane, with a root mean square of 3.64. On their own k-mesh, these sums have 0.46 states per eV and atom at the Fermi level.", "The resistivity times λ is 12.4 × 10⁻¹⁶ Ω m² at 2° from a, 13.0 along b and 25.6 at 2° from the normal to the ab plane, with a harmonic mean of 15.3."]}, "run_times": {"this_property": ["r²SCAN single point with band energies, 14 runs (24 atoms, 192 k-points): from 48 s (bands at 70 k-points) to 4.7 min (bands at 892 k-points) on 16 vCPUs (Intel Xeon), summing to 26 min.", "BoltzTraP2, band interpolation and Boltzmann transport, 4 runs (24 atoms, 11 bands): from 5 s (70 irreducible k-points) to 11 s (1,469 irreducible k-points) on 4 vCPUs (AMD EPYC), summing to 29 s.", "BoltzTraP2, band interpolation and Boltzmann transport (24 atoms, 11 bands, 4,460 irreducible k-points): 60 s on 32 vCPUs (AMD EPYC).", "Together these used 7.5 vCPU-hours."]}}